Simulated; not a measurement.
{"formula": "GaAs", "space_group": "P6_3mc", "property": "point defect", "of": {"defect": "Zn on Ga's site"}, "method": {"name": "r²SCAN supercell at one k-point, searched from several starting structures in PBEsol, corrected for its size, and set against HSE06's band edges", "program": "VASP 6.6.1, with our DFT code for the band edges and the permittivity, and pydefect 0.10.1 for the correction", "known_error": "Twenty-four acceptors' levels were 0.26 eV from measured ones on average, and mostly too deep; formation energies were 0.5 eV off for Schottky and Frenkel pairs, nearly all in halides, and a like calculation of neutral oxygen vacancies was 0.8 eV off."}, "notes": ["Charges from +1 to −1 were calculated, in a supercell of 48 atoms whose images lie 10.4 Å apart. There, at one mean-value k-point, away from Γ, VASP relaxed eight defect structures with PBEsol, and then, with r²SCAN, the best at each charge that the defect held. A relaxation stops, often at its first step in the second functional, once it is predicted to gain under 4 meV more in the first or 8 meV in the second, and that gain is counted. One that runs out of steps may have up to 50 meV left. The size correction (after Kumagai and Oba) uses a static permittivity of 12.7 to 13.4 by axis.", "Only the nearest neighbours are listed, so longer bonds may be left out."], "values": {"host_band_gap_eV": 1.34, "stable_charges": [0, -1], "transition_levels": [{"charges": "0/-1", "above_valence_band_eV": 0.04, "below_conduction_band_eV": 1.31, "kind": "shallow acceptor"}], "formation_energy_with_fermi_level_at_valence_band_top_eV": {"0": 0.39, "-1": 0.43}, "formation_energy_with_fermi_level_in_mid_gap_eV": -0.25, "growth_for_these_energies": {"favours_the_defect": "most", "chemical_potentials_from_elements_at_0_K_eV": {"Zn": -0.22, "Ga": -0.66}, "in_equilibrium_with": ["solid Zn₃As₂ from the Materials Project", "solid ZnAs₂ from the Materials Project"]}}, "measured": ["Measured on GaAs (zincblende, F-43m): defect level above the valence band 0.031 eV (for Zn, acceptor).", "Measured on GaAs (F-43m): defect level above the valence band 0.031 eV (for Zn, shallow acceptor).", "Measured on GaAs (zincblende, F-43m): defect level above the valence band 0.029 eV (for Zn, acceptor).", "Measured on GaAs (zincblende, F-43m): defect level above the valence band 0.031 eV (for Zn, acceptor, Ga site)."], "structure": {"cell": {"a": 3.994, "c": 6.587}, "sites": [["Ga", "2b", "1/3", "2/3", 0], ["As", "2b", "1/3", "2/3", 0.3739]], "relaxed_in": "r²SCAN", "starting_structure": "a calculated one from the Open Quantum Materials Database"}, "ground_state": {"method": "r²SCAN", "program": "our DFT code", "energy_above_hull_meV_per_atom": 11, "magnetic_order": "none"}, "notes_on_the_results": {"notes": ["Aligned by the mean electrostatic potential, HSE06's valence-band top lies 0.15 eV below r²SCAN's, and its conduction-band bottom 0.25 eV above r²SCAN's, whose gap is 0.94 eV with the supercell's settings. Unless it is said below, a deep level stays put while those edges move, so its depth changes by that edge's shift.", "The level (0/−1) is shallow: no deeper state of its hole was found by a search that began in PBEsol, and a hydrogen-like model with a calculated band mass of 0.47 free-electron masses binds it by roughly 0.039 eV.", "At a charge of −1, it has 4 As at 2.42 Å, where Ga had 4 As at 2.45 Å.", "With the Fermi level less than 0.92 eV below the conduction-band bottom its energy is below zero, so it would form until it had pushed the Fermi level back.", "The remaining notes are on the crystal's structure and ground state.", "The crystal lies 11 meV per atom above another structure of this formula, a measured one (COD 9008845) in space group F-43m.", "At its size, the gap in r²SCAN is typically 20 to 40% too narrow, by our tests, and can be under half the real one."]}, "run_times": {"this_property": ["Our DFT code, r²SCAN single point (4 atoms, 144 k-points): 5 s on 4 vCPUs (AMD EPYC).", "Our DFT code, HSE06 single point with band energies (4 atoms, 196 k-points, bands at 1 k-point): 20 s on 16 vCPUs (AMD EPYC).", "Our DFT code, r²SCAN single point with band energies (4 atoms, 320 k-points, bands at 4 k-points): 7 s on 4 vCPUs (AMD EPYC).", "Our DFT code, r²SCAN DFPT Γ-point phonons, permittivity and Born charges with their ground state (4 atoms, 320 k-points, 1,152-point k-mesh for the density and further k-points of its own for the field's response): 88 s on 4 vCPUs (AMD EPYC).", "pydefect, finite-size charge corrections, 7 runs: 2 to 3 s each on 4 vCPUs, summing to 19 s.", "Its runs, timed or not, include those on the perfect crystal, and any on an element, but not those behind its hull of competing phases."]}}